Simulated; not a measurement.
{"material": "amorphous SiO₂/largely crystalline HfO₂ with an oxide layer of 50% Nb and 50% Sn", "family": "dipole layers between amorphous silica and largely crystalline hafnia", "design": {"dopant": "Sn", "codopant": "Nb", "share": 50}, "added_cations_1e14_per_cm2": {"Nb": 3.63, "Sn": 3.63}, "method": "Learned potentials made this structure. NEP89 quenched the two films, and PET-MAD relaxed them, and then, with every mass set to 25 u, melted the middle of the stack at 5000 K, held it at 3200 K for 4.5 ps, cooled it to 1400 K in 9 ps and then to 100 K, and relaxed it. r²SCAN at 500 eV (PAW, Γ point, dipole correction) then relaxed it for up to 12 steps, towards 0.12 eV/Å. Atoms tagged 0 stayed where the potentials put them, and those tagged 2 moved as one body. The undoped stacks' and crystalline oxides' values were calculated beforehand in the DFT code, with the same PAW files. A threshold shift is the vacuum step of a blank, which is the same stack with a layer of HfO₂, less this stack's.", "check_against_measurements": "This method missed its check: for six elements, differences between mean shifts were 0.32 V off, where 0.25 was allowed and predicting no change gives 0.44. That supports a large change's direction, and not its size. The other quantities are unchecked. No measured shift was compared for Nb. No measured shift was compared for Sn.", "limits": "There is no silicon channel, gate metal or fixed charge, and the layer was put at the interface by hand. The potentials have no explicit long-range electrostatics. PET-MAD's energies favour large dipoles more than r²SCAN's do, so it probably exaggerates differences between layers. The slab's free faces can set its gap. The melt's height is fixed by an assumed volume for each oxide, which the added thickness mostly repeats.", "note": "This is one small glass. Its step scatters from glass to glass by 0.6 to 1.2 V, depending on the layer, so only the mean of many is a prediction. A state's shares are as the DFT code divides it among the atoms, and another division would give other shares.", "zero_of_the_shifts": "The blank only adds HfO₂ to HfO₂, which should shift nothing, yet its vacuum step lies 0.26 ± 0.05 V from that of the stack with no layer, for an unknown cause. So the zero of these shifts is unsure by about that much, and those from the blank were mostly more negative than the measured ones. This layer's mean shift is negative from the blank and positive from the stack with no layer, so the calculation doesn't show which way it moves a threshold.", "threshold_shift_of_all_cells_V": {"mean": -0.095, "standard_error": 0.073, "cells": 119, "mean_from_the_stack_with_no_layer": 0.182}, "r2SCAN": {"vacuum_step_hafnia_less_silica_eV": -1.163, "slab_gap_eV": 2.999, "highest_filled_state_shares": {"Si": 0.0, "O": 0.94, "Hf": 0.05, "Nb": 0.0, "Sn": 0.0}, "lowest_empty_state_shares": {"Si": 0.01, "O": 0.5, "Hf": 0.03, "Nb": 0.21, "Sn": 0.25}, "threshold_shift_V": -0.381, "largest_force_left_eV_per_angstrom": 0.112, "dopants": {"Nb": {"effective_coordination_number": 5.02, "oxygen_bond_angstrom": 1.941, "share_of_its_oxygens_on_Si": 0.17, "share_of_its_oxygens_on_Hf": 0.5}, "Sn": {"effective_coordination_number": 5.0, "oxygen_bond_angstrom": 2.024, "share_of_its_oxygens_on_Si": 0.06, "share_of_its_oxygens_on_Hf": 0.67}}, "Si_O_Si_bridges": 46, "oxygens_on_one_Si": 4, "O_O_bonds": 0}, "structure_from_the_learned_potentials": {"cell_angstrom": [10.5, 10.5, 30.0], "elements": "Si O Si Si Si O O O O Si O O Si O O O O O Si O O Si O O Si Si O Si O Si O O O O Si O O Si O Si O O O Si Si O Si Si Si O Si O O O Si O O O O O O O O Si O O O O O Si O O Hf O Hf O O O O O O Hf O O O Hf Hf O Hf O O Hf Hf Hf O O Hf O Hf O O Hf Hf Hf O Hf O O O Hf O O Hf Hf Hf O O O O O O Hf O O Hf O O O O O O O O O O Hf O O Hf Hf O O O O O O O O Nb O Nb O O O O Sn Nb O Sn O O Nb O O Sn O Sn O O O", "tags": "00001001110001000001110011011001110110111000011011000011100110111100100022121212221221212222211121112112212222112212212112211122222111111211111111111111111111111111111111", "positions_angstrom": [[8.664, 9.329, 6.459], [10.185, 8.838, 6.398], [7.684, 6.596, 6.312], [7.259, 2.282, 8.738], [7.826, 8.84, 11.878], [2.057, 10.131, 6.38], [5.978, 1.662, 7.944], [2.277, 6.034, 11.494], [4.422, 7.424, 12.094], [2.764, 2.351, 9.312], [9.453, 3.037, 5.465], [3.985, 9.291, 7.855], [4.941, 5.082, 6.485], [10.111, 10.195, 9.827], [10.035, 4.465, 7.714], [1.264, 8.725, 8.444], [8.048, 9.364, 7.979], [1.68, 3.224, 8.512], [7.469, 8.053, 8.779], [3.728, 9.865, 12.791], [3.536, 7.326, 9.624], [2.123, 9.795, 12.479], [6.226, 5.941, 5.969], [8.746, 0.332, 5.849], [5.185, 4.339, 9.414], [3.749, 6.463, 10.984], [8.416, 2.32, 7.623], [9.17, 0.707, 10.703], [4.145, 3.124, 9.513], [5.539, 1.998, 6.399], [4.389, 0.881, 6.128], [8.027, 5.519, 13.881], [0.231, 7.602, 10.556], [7.919, 1.386, 9.923], [3.386, 0.126, 7.17], [2.196, 1.937, 10.747], [0.398, 4.99, 10.116], [2.026, 5.938, 6.333], [8.561, 10.279, 11.874], [4.838, 8.992, 11.988], [6.692, 3.69, 9.372], [6.88, 1.986, 5.476], [7.811, 8.13, 5.711], [4.512, 8.522, 9.157], [0.859, 4.606, 8.628], [10.11, 1.87, 11.346], [1.12, 1.968, 11.935], [1.22, 8.806, 6.822], [0.678, 6.171, 11.189], [4.821, 5.274, 10.696], [9.922, 4.499, 6.086], [8.8, 5.603, 5.69], [1.813, 5.718, 7.934], [5.887, 7.891, 8.638], [9.236, 6.557, 13.572], [1.415, 3.293, 12.805], [6.351, 9.128, 12.498], [4.932, 5.23, 8.089], [3.539, 5.602, 5.867], [1.924, 9.537, 10.887], [1.419, 0.689, 12.891], [0.9, 5.006, 5.569], [4.809, 9.476, 10.43], [0.732, 9.014, 9.921], [7.8, 8.192, 10.367], [8.619, 7.876, 12.878], [4.967, 3.49, 6.175], [1.839, 7.519, 6.08], [10.292, 5.89, 12.514], [8.409, 1.913, 6.052], [7.998, 6.759, 7.927], [3.024, 1.074, 8.413], [6.203, 5.21, 23.009], [7.315, 3.46, 22.718], [1.895, 1.876, 19.277], [10.036, 10.457, 22.521], [3.455, 1.851, 20.635], [7.645, 1.71, 24.532], [3.58, 8.986, 17.504], [4.836, 1.707, 24.484], [10.035, 3.452, 22.517], [3.539, 10.457, 24.107], [1.166, 7.736, 16.841], [2.067, 10.456, 22.715], [7.316, 10.462, 22.719], [1.96, 8.623, 19.16], [0.951, 1.707, 22.998], [8.303, 3.27, 18.696], [0.953, 8.707, 23.0], [2.394, 8.708, 24.53], [2.394, 1.71, 24.524], [8.791, 3.457, 24.105], [0.953, 5.206, 22.999], [10.261, 0.041, 16.876], [5.81, 10.451, 18.947], [8.303, 10.425, 18.786], [6.204, 8.711, 23.007], [5.542, 3.039, 18.557], [9.567, 6.91, 20.498], [8.606, 5.341, 16.718], [4.787, 10.46, 22.524], [4.568, 6.862, 20.413], [1.749, 5.223, 19.079], [8.79, 10.459, 24.107], [7.647, 5.208, 24.535], [9.694, 3.59, 17.196], [10.088, 1.708, 24.477], [4.837, 5.208, 24.483], [2.065, 6.957, 22.716], [6.2, 1.71, 23.008], [0.433, 7.046, 19.002], [3.032, 6.849, 18.76], [3.539, 6.956, 24.108], [3.537, 3.457, 24.107], [9.744, 10.374, 20.433], [10.034, 6.956, 22.517], [4.837, 8.707, 24.48], [0.37, 10.034, 18.726], [2.394, 5.207, 24.529], [0.37, 3.36, 18.94], [3.411, 8.658, 20.572], [8.793, 6.957, 24.108], [7.647, 8.713, 24.534], [0.656, 1.563, 20.833], [4.584, 3.578, 20.376], [9.308, 8.772, 16.624], [4.786, 6.957, 22.524], [10.089, 5.205, 24.474], [4.786, 3.457, 22.525], [2.066, 3.459, 22.712], [10.089, 8.702, 24.476], [4.228, 5.267, 16.998], [8.579, 5.235, 20.614], [5.903, 8.677, 20.896], [8.484, 7.298, 18.586], [4.444, 10.478, 20.432], [0.642, 5.175, 20.8], [7.315, 6.961, 22.724], [7.143, 1.644, 19.196], [9.503, 3.522, 20.478], [0.714, 8.772, 20.881], [8.571, 8.702, 20.721], [5.969, 1.786, 20.849], [2.96, 3.392, 15.555], [2.993, 3.521, 18.643], [3.314, 5.175, 20.545], [9.232, 1.67, 16.708], [1.399, 9.937, 15.634], [1.634, 7.732, 14.988], [0.524, 5.24, 17.333], [4.542, 3.415, 16.884], [2.839, 0.092, 19.04], [3.415, 7.755, 15.256], [5.802, 5.219, 20.858], [1.434, 1.431, 17.288], [2.938, 0.191, 16.713], [1.563, 4.034, 14.552], [10.041, 6.95, 14.949], [4.451, 7.256, 16.997], [1.852, 5.848, 14.47], [5.641, 7.4, 18.684], [9.809, 7.017, 17.156], [8.601, 1.654, 20.651], [4.371, 1.491, 16.587], [7.003, 5.476, 15.552], [6.061, 3.752, 15.796], [7.102, 8.771, 19.211], [10.469, 3.584, 15.265], [1.424, 8.568, 13.266], [6.108, 7.148, 15.872]]}, "structure_after_r2SCAN": {"cell_angstrom": [10.5, 10.5, 30.0], "elements": "Si O Si Si Si O O O O Si O O Si O O O O O Si O O Si O O Si Si O Si O Si O O O O Si O O Si O Si O O O Si Si O Si Si Si O Si O O O Si O O O O O O O O Si O O O O O Si O O Hf O Hf O O O O O O Hf O O O Hf Hf O Hf O O Hf Hf Hf O O Hf O Hf O O Hf Hf Hf O Hf O O O Hf O O Hf Hf Hf O O O O O O Hf O O Hf O O O O O O O O O O Hf O O Hf Hf O O O O O O O O Nb O Nb O O O O Sn Nb O Sn O O Nb O O Sn O Sn O O O", "tags": "00001001110001000001110011011001110110111000011011000011100110111100100022121212221221212222211121112112212222112212212112211122222111111211111111111111111111111111111111", "positions_angstrom": [[8.664, 9.329, 6.459], [10.185, 8.838, 6.398], [7.684, 6.596, 6.312], [7.259, 2.282, 8.738], [7.847, 8.827, 11.879], [2.057, 10.131, 6.38], [5.978, 1.662, 7.944], [2.285, 6.016, 11.492], [4.417, 7.424, 12.094], [2.764, 2.35, 9.31], [9.453, 3.037, 5.465], [3.985, 9.291, 7.855], [4.941, 5.082, 6.485], [10.126, 10.184, 9.843], [10.035, 4.465, 7.714], [1.264, 8.725, 8.444], [8.048, 9.364, 7.979], [1.68, 3.224, 8.512], [7.469, 8.053, 8.779], [3.755, 9.864, 12.798], [3.534, 7.332, 9.628], [2.149, 9.779, 12.492], [6.226, 5.941, 5.969], [8.746, 0.332, 5.849], [5.186, 4.34, 9.415], [3.749, 6.462, 10.983], [8.416, 2.32, 7.623], [9.181, 0.705, 10.705], [4.141, 3.13, 9.513], [5.539, 1.998, 6.399], [4.389, 0.881, 6.128], [8.027, 5.55, 13.887], [0.249, 7.59, 10.559], [7.935, 1.388, 9.916], [3.386, 0.126, 7.17], [2.205, 1.915, 10.74], [0.399, 4.98, 10.117], [2.026, 5.938, 6.333], [8.555, 10.279, 11.868], [4.857, 8.985, 11.989], [6.691, 3.688, 9.372], [6.88, 1.986, 5.476], [7.811, 8.13, 5.711], [4.512, 8.522, 9.157], [0.859, 4.606, 8.628], [10.124, 1.862, 11.353], [1.139, 1.953, 11.934], [1.22, 8.806, 6.822], [0.687, 6.158, 11.192], [4.829, 5.28, 10.693], [9.922, 4.499, 6.086], [8.8, 5.603, 5.69], [1.813, 5.718, 7.934], [5.887, 7.891, 8.638], [9.263, 6.558, 13.578], [1.445, 3.276, 12.805], [6.37, 9.09, 12.506], [4.932, 5.23, 8.089], [3.539, 5.602, 5.867], [1.945, 9.514, 10.901], [1.435, 0.672, 12.889], [0.9, 5.006, 5.569], [4.824, 9.472, 10.432], [0.748, 9.005, 9.931], [7.813, 8.18, 10.366], [8.671, 7.893, 12.884], [4.967, 3.49, 6.175], [1.839, 7.519, 6.08], [10.3, 5.88, 12.513], [8.409, 1.913, 6.052], [7.998, 6.759, 7.927], [3.024, 1.074, 8.413], [6.137, 5.148, 23.024], [7.249, 3.398, 22.734], [1.874, 1.816, 19.287], [9.97, 10.396, 22.536], [3.396, 1.79, 20.661], [7.579, 1.649, 24.548], [3.632, 8.932, 17.524], [4.77, 1.646, 24.5], [9.969, 3.391, 22.532], [3.473, 10.396, 24.123], [1.212, 7.706, 16.866], [2.001, 10.395, 22.731], [7.25, 10.401, 22.734], [1.946, 8.577, 19.155], [0.885, 1.646, 23.013], [8.322, 3.179, 18.68], [0.887, 8.646, 23.015], [2.328, 8.647, 24.545], [2.328, 1.648, 24.539], [8.725, 3.396, 24.121], [0.887, 5.144, 23.014], [10.344, 0.005, 16.84], [5.789, 10.393, 18.973], [8.278, 10.376, 18.817], [6.138, 8.65, 23.022], [5.543, 2.989, 18.589], [9.544, 6.858, 20.503], [8.628, 5.312, 16.724], [4.721, 10.399, 22.54], [4.534, 6.802, 20.428], [1.732, 5.167, 19.089], [8.724, 10.398, 24.122], [7.581, 5.147, 24.55], [9.721, 3.547, 17.185], [10.022, 1.647, 24.492], [4.771, 5.147, 24.498], [1.999, 6.896, 22.732], [6.134, 1.649, 23.023], [0.423, 6.994, 19.005], [3.021, 6.796, 18.757], [3.473, 6.895, 24.124], [3.471, 3.396, 24.123], [9.713, 10.329, 20.442], [9.968, 6.895, 22.532], [4.771, 8.646, 24.495], [0.371, 10.041, 18.731], [2.328, 5.146, 24.544], [0.377, 3.316, 18.938], [3.373, 8.6, 20.571], [8.727, 6.896, 24.123], [7.581, 8.652, 24.549], [0.607, 1.513, 20.835], [4.536, 3.516, 20.39], [9.369, 8.734, 16.617], [4.72, 6.896, 22.539], [10.023, 5.144, 24.489], [4.72, 3.396, 22.54], [2.0, 3.398, 22.727], [10.023, 8.641, 24.491], [4.267, 5.21, 17.037], [8.552, 5.182, 20.585], [5.86, 8.62, 20.914], [8.489, 7.274, 18.585], [4.419, 10.424, 20.451], [0.596, 5.122, 20.805], [7.249, 6.9, 22.739], [7.121, 1.589, 19.228], [9.486, 3.47, 20.474], [0.67, 8.72, 20.877], [8.533, 8.644, 20.748], [5.908, 1.717, 20.863], [2.999, 3.357, 15.568], [2.993, 3.457, 18.657], [3.266, 5.123, 20.558], [9.32, 1.622, 16.685], [1.502, 9.88, 15.632], [1.674, 7.699, 15.009], [0.554, 5.201, 17.323], [4.573, 3.365, 16.896], [2.854, 0.044, 19.031], [3.458, 7.68, 15.277], [5.751, 5.152, 20.868], [1.506, 1.383, 17.271], [3.022, 0.144, 16.743], [1.605, 4.004, 14.556], [10.089, 6.917, 14.95], [4.468, 7.193, 17.023], [1.887, 5.814, 14.467], [5.644, 7.334, 18.718], [9.832, 6.983, 17.167], [8.55, 1.608, 20.687], [4.45, 1.438, 16.571], [7.024, 5.437, 15.557], [6.105, 3.71, 15.81], [7.082, 8.719, 19.243], [10.504, 3.57, 15.259], [1.475, 8.547, 13.289], [6.142, 7.098, 15.916]]}, "run_times": ["melt and quench of 2 cells with the learned potential PET-MAD, 64 runs (170 atoms): 2,131 to 8,545 s each on 4 vCPUs (AMD EPYC, Intel Xeon).", "r²SCAN relaxation, 128 runs (170 atoms): 104 to 881 s each on 16 vCPUs (AMD EPYC, Intel Xeon).", "HSE06 single point, 3 runs (170 atoms): 659 to 1,040 s each on 16 vCPUs (AMD EPYC, Intel Xeon)."]}